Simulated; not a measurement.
{"formula": "FeTiO3", "space_group": "P1", "property": "quasiparticle band gap", "method": {"name": "G₀W₀ from r²SCAN, without phonons or spin–orbit coupling, but for the values that name the coupling", "program": "VASP 6.6.1", "known_error": "In our tests on 16 magnetic insulators of 3d metals, G₀W₀ from r²SCAN missed the measured gap, mostly an optical one, by 0.35 eV on average and by 1.1 at worst, and was usually too narrow."}, "notes": ["The d orbitals of Fe are filled as in the ground state, but neither r²SCAN nor G₀W₀ has a U.", "Whether the gap is direct is judged in the zone of the magnetic cell, which is twice as large as the crystal's primitive cell and folds its bands.", "VASP gives the quasiparticle levels, in the ground state's magnetic order, and our own scripts extrapolate them in k-points and basis and interpolate them between k-points.", "The remaining notes are on the crystal's structure and ground state.", "The crystal's structure is within 0.1 Å of space group P-1.", "r²SCAN+U can choose the wrong magnetic order, or give one to a crystal that really has none.", "With a U, an order of the d orbitals can distort a crystal far more than it really does."], "caution": "Some of these results are doubtful; see the notes after them.", "structure": {"cell": {"a": 5.078, "b": 5.108, "c": 5.515, "alpha": 116.76, "beta": 90.01, "gamma": 119.75}, "sites": [["Fe", "1a", 0, 0, 0], ["Fe", "1a", 0.2949, 0.5789, 0.8706], ["Ti", "1a", 0.501, 0.9979, 0.497], ["Ti", "1a", 0.7912, 0.5811, 0.374], ["O", "1a", 0.0818, 0.7764, 0.1919], ["O", "1a", 0.2027, 0.8017, 0.6663], ["O", "1a", 0.426, 0.5145, 0.2059], ["O", "1a", 0.585, 0.4562, 0.6677], ["O", "1a", 0.6946, 0.1242, 0.2058], ["O", "1a", 0.8633, 0.0686, 0.6753]], "relaxed_in": "r²SCAN+U (U = 2.5 eV on Fe and 1.4 eV on Ti)", "starting_structure": "a measured one from the Crystallography Open Database"}, "values": {"band_gap_eV": 1.07, "gap_type": "indirect, but nearly direct", "least_direct_gap_eV": 1.14, "numerical_error_eV": 0.17, "band_gap_with_spin_orbit_eV": 1.06, "band_gap_in_r²SCAN_eV": 0.66, "quasiparticle_weight_at_valence_top": 0.55, "quasiparticle_weight_at_conduction_bottom": 0.64}, "ground_state": {"method": "r²SCAN+U", "program": "our DFT code", "energy_above_hull_meV_per_atom": 0, "band_gap_eV": 1.99, "magnetic_order": "antiferromagnetic"}, "notes_on_the_results": {"notes": ["Other k-points, in another valley or along a flat band, lie so near an edge in energy that whether the gap is direct is too close to tell.", "By their charge within the atoms' spheres, at the nearest k-points that were calculated, the states at the top are 82% Fe d, and those at the bottom 42% Ti d and 37% Fe d. In these runs r²SCAN's own gap is 0.66 eV. The electrons' permittivity ε∞, in the RPA on r²SCAN's orbitals, is 8.1 on the finest mesh. The quasiparticles' weights Z are 0.55 at the top and 0.64 at the bottom.", "Convergence: meshes of 8 and 12 k-points, with the screening and the empty bands cut off at 100 eV, put the two edge states 1.26 eV apart. Extrapolating the mesh changes that by −0.01 eV, and extrapolating the basis by −0.18 eV. These steps are numerical, and only their sum is G₀W₀'s gap. The basis's effect was found by G₀W₀ from r²SCAN+U on a coarse mesh, in the chemical cell with parallel spins, with cutoffs of up to 400 eV, and carried to these states by a fit on their orbitals. The gap's numerical error is about ±0.17 eV, mostly from the basis.", "With spin–orbit coupling and the spins along c, the gap is 1.06 eV. The shifts are those of like states in PBEsol+U, at the edges' k-points and others near them in energy. They are found in a fixed potential, so any reordering of the d orbitals is left out.", "With a weight Z as low as 0.55 the one-step correction is unreliable, which the numerical error doesn't cover. The basis's effect was found from orbitals whose gap on the coarse mesh is 1.9 eV, far from r²SCAN's. In our tests on three fluorides of Cu and Cr with such a difference, that effect was wrong by up to 0.6 eV, in either direction. The numerical error allows only 0.15 eV for this.", "The remaining notes are on the crystal's structure and ground state.", "The crystal's relaxation began in space group R-3 with 10 atoms in the primitive cell, and didn't keep that symmetry.", "One compound that might be among its lowest competing phases, Fe₁₅Ti₁₃O₄₂ (from the Materials Project, space group P1, with 70 atoms in its primitive cell), went uncalculated, so the energy above the hull may be too low."]}, "run_times": {"this_property": ["Our DFT code, r²SCAN+U single point with band energies (20 atoms, 192 k-points, bands at 4 k-points, spin-polarised): 33 s on 16 vCPUs (AMD EPYC)."]}}